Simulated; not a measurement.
{"formula": "TiV5Sn2", "space_group": "P-4m2", "property": "Bader charges", "method": {"name": "r²SCAN, with Bader's analysis of the density", "program": "our DFT code", "known_error": "In our tests on over 100 crystals, our DFT code's and VASP's mean charges of an element differed by 0.01 e in the median, and by about 0.3 e at most, in perchlorates, where our DFT code's match a calculation with all the electrons."}, "notes": ["Sites are numbered by element in the order of the structure's list, and are given only where an element's atoms differ by 0.05 e or more.", "A Bader charge is not an oxidation state: in a salt it's usually smaller, and in an alloy it also counts how the atoms share the space.", "Our own script averages the atoms' charges, and gives any maximum of the density on a bond between two like atoms of a non-metal or metalloid to those atoms.", "Electrons between the atoms, as in an electride, count as an atom's unless the density has a maximum there.", "The values leave out spin–orbit coupling.", "The remaining notes are on the crystal's structure and ground state.", "r²SCAN can give a metal moments that are too large, or that the real one lacks, and can choose the wrong order.", "r²SCAN's large moments on V made several metals' volumes over 5% too large in our tests."], "caution": "The crystal's structure or ground state is in some doubt; see the notes after the results.", "values": {"mean_charges_e": {"Ti": 0.95, "V": 0.35, "Sn": -1.35}, "charges_of_unlike_sites_e": {"V1": 0.28, "V2": 0.37}, "mean_basin_volumes_Å3": {"Ti": 11.8, "V": 13.9, "Sn": 24.2}}, "structure": {"cell": {"a": 5.061, "c": 5.077}, "sites": [["Ti", "1a", 0, 0, 0], ["V", "1d", 0, 0, 0.5], ["V", "4k", 0.2472, 0.5, 0.2482], ["Sn", "2g", 0, 0.5, 0.7454]], "relaxed_in": "r²SCAN", "starting_structure": "a calculated one from the Open Quantum Materials Database"}, "ground_state": {"method": "r²SCAN", "program": "our DFT code", "energy_above_hull_meV_per_atom": 67, "magnetic_order": "ferrimagnetic", "kind_of_order_is_decided_in_this_method": false}, "notes_on_the_results": {"notes": ["The remaining notes are on the crystal's structure and ground state.", "The magnetic order is undecided, since most of the net moment is that of V spins, alone or in chains or layers, on which the other spins' couplings largely cancel, and no order was obtained that differs only in that these alternate.", "In its magnetic order, a distortion strains the crystal by up to 0.9% and shifts atoms by up to 0.06 Å, which is averaged out in the structure that is given."]}, "run_times": {"this_property": ["Our DFT code, r²SCAN single point with Bader charges (8 atoms, 700 k-points, spin-polarised): 91 s on 16 vCPUs (AMD EPYC)."]}}